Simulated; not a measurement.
{"formula": "PtAuZn2", "space_group": "Pmm2", "property": "Mössbauer parameters", "of": {"nucleus": "197Au"}, "method": {"name": "r²SCAN", "program": "dft", "known_error": "Those of linear gold(I) were 11 to 38% too small, and those of square-planar gold(III) up to 1.9 mm/s off, most of all where the measured one is near zero."}, "notes": ["Spin–orbit coupling is left out, which can move the gradients at and beside Pt and Au. In our tests it moved some heavy elements' by next to nothing, and Bi's in Bi₂Se₃ by over half.", "Where the asymmetry is near 1, the signs and Vzz's axis say little."], "caution": "The crystal's structure or ground state is in some doubt; see the notes after the results.", "structure": {"cell": {"a": 2.848, "b": 4.531, "c": 4.607}, "sites": [["Pt", "1a", 0, 0, 0], ["Au", "1b", 0, 0.5, 0.4266], ["Zn", "1c", 0.5, 0, 0.5063], ["Zn", "1d", 0.5, 0.5, 0.9267]], "relaxed_in": "r²SCAN", "starting_structure": "a calculated one from the Alexandria database"}, "values": {"sites": {"Au": {"isomer_shift_mm_per_s": null, "quadrupole_splitting_mm_per_s": -0.43, "Vzz_1e21_V_per_m2": -3.65, "asymmetry": 0.83, "Vzz_axis": "along a (towards a neighbouring Au)"}}}, "ground_state": {"method": "r²SCAN", "program": "dft", "energy_above_hull_meV_per_atom": 30, "magnetic_order": "none"}, "notes_on_the_results": {"notes": ["The parameters are for atoms at rest. Velocities are for the γ ray of 77.3 keV. The splitting has the sign of eQVzz, for the ground level's tabulated quadrupole moment Q of +547 mb (Stone, IAEA, INDC(NDS)-0833, 2021).", "At Au the isomer shift comes out as +2.02 mm/s.", "At Au, a coarser mesh of k-points changes the quadrupole splitting by 0.02 mm/s.", "By Löwdin's projections in the DFT code, Au's d orbitals hold 9.78 electrons, and dxy + dx²−y² − (dxz + dyz)/2 − dz² is +0.01, with z along the axis of Vzz. These counts move charge from anions to cations, so they compare only between sites with like neighbours, and to about 0.03 electron. A positive imbalance makes Vzz more positive, but uneven p orbitals, which aren't counted, often outweigh it.", "The isomer shift is against a source in Pt, from the density at the nucleus by a straight line that is fitted to the measured shifts of 12 sites. It misses those by nearly a fifth of their range, so the shift isn't given as a value.", "The remaining notes are on the crystal's structure and ground state.", "Another structure of this formula, one from Alexandria in space group P4/mmm, lies 14 meV per atom below the crystal."]}, "run_times": {"this_property": ["r²SCAN single point with electric field gradients (4 atoms, 16,848 k-points): 2.2 min on 4 vCPUs (Intel Xeon).", "r²SCAN single point with electric field gradients on a coarser k-mesh as a check (4 atoms, 6,552 k-points): 1.8 min on 4 vCPUs (Intel Xeon).", "r²SCAN single point (4 atoms, 3,564 k-points): 1.7 min on 4 vCPUs (Intel Xeon).", "Together these used 23 vCPU-minutes."]}}